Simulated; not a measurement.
{"formula": "EuNi6S8", "space_group": "R-3", "property": "band gap", "method": {"name": "HSE06, without phonons or spin–orbit coupling", "program": "Our DFT code, with its own PAW data", "known_error": "In our tests on three rock-salt chalcogenides of divalent europium, HSE06's gap was 1 to 1.5 eV narrower than the measured one, and we have no test on its other compounds."}, "notes": ["With divalent europium this gap depends on the code: VASP's is usually about 0.3 eV narrower than our DFT code's.", "HSE06 with spin–orbit coupling isn't set up here for magnets.", "The remaining notes are on the crystal's structure and ground state.", "r²SCAN can make the volume of a compound of divalent Eu 5% too small.", "r²SCAN can choose the wrong magnetic order in a metal."], "caution": "The crystal's structure or ground state is in some doubt; see the notes after the results.", "values": {"band_gap_eV": 0.26, "gap_type": "between opposite spins", "least_direct_gap_eV": null, "band_gap_with_spin_orbit_eV": null}, "structure": {"cell": {"a": 8.861, "c": 10.948}, "sites": [["Eu", "3a", 0, 0, 0], ["Ni", "18f", 0.0223, 0.1977, 0.3915], ["S", "6c", 0, 0, 0.2594], ["S", "18f", 0.0266, 0.4012, 0.2465]], "relaxed_in": "r²SCAN", "starting_structure": "a calculated one from the Materials Project"}, "ground_state": {"method": "r²SCAN", "program": "our DFT code", "energy_above_hull_meV_per_atom": 92, "band_gap_eV": 0.0, "magnetic_order": "ferromagnetic"}, "notes_on_the_results": {"notes": ["The valence top is in the majority spin, and the conduction bottom in the other.", "By itself the majority spin has a gap of 0.33 eV, and the minority spin one of 0.51.", "The band edges were sought over the whole zone, but the least direct gap wasn't.", "HSE06's state is the lowest that our DFT code found in a search among other orbitals, spin states and valences, in the ground state's cell and magnetic order.", "It lies 10 meV per atom below the state that HSE06 reaches without a search, which has no gap.", "Atoms of Ni whose moments are alike in size in r²SCAN, at about 0.23 μB, have from 0.00 to 0.92 μB in it.", "Its electrons have less symmetry than the structure, which wasn't relaxed in that state.", "A distortion would probably widen the gap.", "Our DFT code warns that a still lower state of the electrons may exist.", "The search can miss a lower state, and doesn't try orders of the charges or orbitals that need a larger cell.", "The gap is from a k-mesh of 54 points, and changes by under 1% on one of 128.", "The remaining notes are on the crystal's structure and ground state.", "r²SCAN puts europium's filled 4f states too high, which often closes a gap, and then makes its magnetic order unreliable. In that functional the crystal's electrons nearly fill whole bands, so the real one may well be a semiconductor."]}, "run_times": {"this_property": ["Our DFT code, HSE06 single point (15 atoms, 54 k-points, spin-polarised): 32 s on 16 vCPUs (Intel Xeon).", "Our DFT code, HSE06 search for a lower state of the electrons (15 atoms, 54 k-points, spin-polarised): 18 min on 16 vCPUs (Intel Xeon).", "Our DFT code, HSE06 single point with a search for the band edges (15 atoms, 54 k-points, spin-polarised): 37 s on 16 vCPUs (Intel Xeon).", "Our DFT code, HSE06 single point with a search for the band edges, on a denser k-mesh (15 atoms, 128 k-points, spin-polarised): 2.1 min on 16 vCPUs (Intel Xeon).", "Together these used 5.7 vCPU-hours."]}}